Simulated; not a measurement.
{"property": "formation energy and charge levels of a defect in a 2D semiconductor or insulator", "host": "monolayer TiS₃ (ZrSe₃ type)", "formula": "TiS3", "defect": "Ti on an inner site of S", "symbol": "Ti_S(inner)", "series": ["Atoms on an inner site of S, in monolayer TiS₃, with what is put in changing", "Monolayers with Ti on the site of an anion, with the host changing"], "method": "Plane-wave PAW DFT in our DFT code, on a free-standing monolayer that repeats only in its plane, with no symmetry and no vibrations. r²SCAN+rVV10 made 83 rough relaxations in a cell of 64 sites at one k-point, from different sites, remade bonds, random moves and net spins, and from the lowest neutral shapes among 120 relaxations in the learned potential PET-MAD and in another. r²SCAN+rVV10 relaxed the lowest few at each charge in the main cell of 192 sites at Γ, and HSE06, which has no dispersion here, relaxed the lowest few of those, and each charge's shape at the next. r²SCAN+rVV10 also tried HSE06's lowest. rev-vdW-DF2 relaxed only r²SCAN+rVV10's lowest, or failing that HSE06's. Each of these three functionals has its own lattice, which is held. Forces were brought under 0.025 eV/Å. The charges from −2 to +2 were tried. The screened hybrid is a single point on HSE06's structure. It is r²SCAN with a share of exact exchange that follows the sheet's calculated screening, from 8% at short range to 100% at long range. Spin–orbit coupling is only in the values that name it, which are single points with any moment along the normal. Each listed charge's lowest state in the main cell was tested by our DFT code's search for lower electronic states. A charged cell is corrected to a lone defect by our own form of the dielectric-slab correction (after Komsa and others, Phys. Rev. X 4, 031044), with r²SCAN+rVV10's static polarisabilities and the far atoms' potentials.", "lab_check_and_known_error": "This kind missed its lab check for levels, sites and ionisation energies, and passed it for the type of doping. The levels were measured by tunnelling in Mo and W dichalcogenides on substrates, while these sheets are free, and are themselves uncertain by 0.1 to 0.35 eV. With spin–orbit shifts added, HSE06's one-electron levels missed 21 measured depths by 0.30 eV on average (14% of the gap, against a mark of 10%), mostly by being shallower, and ordered 87% of clearly different pairs rightly. Its charge transition levels missed 12 by 0.29 eV (15%), the screened hybrid's by 0.27 (14%), and both ordered only 55% rightly. HSE06 had the measured type of doping in 24 of 26 cases, and the site, shape or spin in 10 of 14, some of them measured on thicker crystals, and two hosts' ionisation energies missed by 3% on average. Before doubtful measurements were set aside those were 25 of 29, 10 of 15 and, for three hosts, 6%. No formation energy was checked against a measurement. In r²SCAN+rVV10, and mostly in Mo and W dichalcogenides, a cell about twice as large moved formation energies and levels by 0.02 eV on average (under 1% of the mean energy or gap), though a shallow carrier's can move by 0.2. In that functional VASP repeated 49 formation energies to 0.02 eV on average (0.7% of their mean size), and 99 levels to under 0.01 eV (0.3% of the gap). In 59 cases from across this kind, a search with three times the starts found an HSE06 state that was over 0.1 eV lower (4% of a typical gap) at 10 of 195 charges, by up to 0.85 eV, though at none in a Mo or W dichalcogenide.", "definitions": "A defect counts as named while its guests stay near their sites and no other atom leaves its own by most of a bond. Other defects of the same atoms, such as swaps, weren't searched in full. Charge transition levels are thermodynamic, between the lowest shapes and spins found at each charge, and include the weakly screened energy of charging a sheet in vacuum. Of the band gaps, only the screened hybrid's and G₀W₀'s have that energy too, so a level just beyond another method's edge (a negative depth) can be inside a free sheet's gap. The screened hybrid's depths can be a few tenths of an eV too large, as its gap is mostly wider than G₀W₀'s and lacks spin–orbit coupling. A substrate or a dielectric would narrow the gap, and make donors and acceptors shallower. A carrier spreads over the cell if its mean weight on the outer half of the atoms is over 60% of that on all. A charge that is only such a carrier isn't counted, and a method that doesn't hold a charge has no value for its levels. A defect that is positive at mid-gap acts as a donor, and one that is negative as an acceptor, while a neutral one may still be a deep trap. There two charges are given where a level lies within 0.1 eV, and a neutral defect's spread carrier counts as given up. The screening length is 2π times the in-plane polarisability. One-electron levels are Kohn–Sham eigenvalues above that method's valence band, aligned by the far atoms with no charge correction. They're among the ten bands on either side of the last filled one, less those that spread over the cell. Without spin or spin–orbit coupling each holds two electrons. HSE06's solid reservoirs have r²SCAN+rVV10's cells, which are scaled to its own minimum unless they hold layers, chains or molecules. In a limit that is rich in one of the host's elements, the monolayer sets the other's, and no further compound is considered. A method in which the monolayer is unstable against its elements has no such limits. Heights count from the bent sheet, and nearest atoms are in Å from the defect's middle, with z along the normal. Moments are Hirshfeld's. A small v is a vacancy.", "notes": ["In HSE06 and r²SCAN+rVV10 neutral Ti_S(inner) is metastable, since the same atoms are lower as another defect, which is described at the end. No barrier between them was calculated, and no other neutral value is of that form.", "Ti_S(inner)(+2) is counted, in r²SCAN+rVV10 and the runs that start from it, with a net spin of 0 μB.", "Ti_S(inner)(+2) has another spin within 0.05 eV in HSE06, so its spin is undecided.", "Ti_S(inner)(+2) has opposed moments in HSE06, which favours them, so it may be a broken-symmetry stand-in for the true spin state. Its largest moment is 0.8 μB there, and 0.0 in r²SCAN+rVV10, where a search found a state only 15 meV lower, probably with moments.", "Ti_S(inner)(+1) has opposed moments in HSE06, which favours them, so it may be a broken-symmetry stand-in for the true spin state. Its largest moment is 0.7 μB there, and 0.7 in r²SCAN+rVV10.", "Ti_S(inner)(0) has another spin within 0.05 eV in HSE06, so its spin is undecided.", "Ti_S(inner)(0) has opposed moments in HSE06, which favours them, so it may be a broken-symmetry stand-in for the true spin state. Its largest moment is 0.7 μB there, and 0.5 in r²SCAN+rVV10.", "At the charge -1, r²SCAN+rVV10 didn't hold a further electron at the defect.", "At the charge -2, r²SCAN+rVV10 didn't hold a further electron at the defect."], "host_values": {"lattice_constants_Å": {"HSE06": [3.395, 5.007], "r²SCAN+rVV10": [3.401, 5.007], "rev-vdW-DF2": [3.396, 4.993]}, "bonds_in_HSE06_Å": {"S–S": [2.03], "Ti–S": [2.44, 2.47, 2.66]}, "band_gap_eV": {"HSE06": 1.09, "screened hybrid": 1.51, "r²SCAN+rVV10": 0.52, "rev-vdW-DF2": 0.3, "r²SCAN+rVV10 with spin–orbit coupling": 0.52, "G₀W₀ from r²SCAN, on HSE06's structure": 1.37}, "valence_band_from_the_vacuum_eV": {"HSE06": -5.76, "screened hybrid": -6.03, "r²SCAN+rVV10": -5.59, "rev-vdW-DF2": -5.58, "r²SCAN+rVV10 with spin–orbit coupling": -5.59}, "static_screening_length_in_r²SCAN+rVV10_Å": 69.6, "formation_energy_eV_per_formula_unit": {"HSE06": -4.48, "r²SCAN+rVV10": -4.47, "rev-vdW-DF2": -4.16}}, "formation_energy_when_neutral_eV": {"caution": "Some of these results are doubtful; see the notes after them.", "from hcp Ti and α-S": {"HSE06": 1.67, "r²SCAN+rVV10": 1.63, "rev-vdW-DF2": 1.47}, "Ti-rich": {"HSE06": 0.17, "r²SCAN+rVV10": 0.14, "rev-vdW-DF2": 0.08}, "S-rich": {"HSE06": 6.15, "r²SCAN+rVV10": 6.1, "rev-vdW-DF2": 5.63}, "notes_on_the_results": {"caution": ["A carrier spreads over the cell, so this value depends on the cell's size. In r²SCAN+rVV10 it moves by +0.34 eV from Γ to the zone's boundary. At the charge 0 the same atoms were 2.0 eV lower as another defect, in HSE06, which isn't counted."]}}, "charge_with_the_Fermi_level_at_mid_gap": {"HSE06": "+1", "screened hybrid": "+1", "r²SCAN+rVV10": "+1", "rev-vdW-DF2": "+1"}, "charges_stable_within_the_gap": {"HSE06": [1, 0], "screened hybrid": [2, 1, 0]}, "charge_transition_levels": [{"transition": "(+2/+1)", "caution": "Some of these results are doubtful; see the notes after them.", "from_the_vacuum_eV": {"HSE06": -5.79, "screened hybrid": -5.83, "r²SCAN+rVV10": -5.88, "rev-vdW-DF2": -6.05, "r²SCAN+rVV10 with spin–orbit coupling": -5.88}, "above_the_valence_band_eV": {"HSE06": -0.02, "screened hybrid": 0.19, "r²SCAN+rVV10": -0.29, "rev-vdW-DF2": -0.47, "r²SCAN+rVV10 with spin–orbit coupling": -0.3}, "below_the_conduction_band_eV": {"HSE06": 1.11, "screened hybrid": 1.31, "r²SCAN+rVV10": 0.81, "rev-vdW-DF2": 0.77, "r²SCAN+rVV10 with spin–orbit coupling": 0.81}, "notes_on_the_results": {"caution": ["In rev-vdW-DF2 a carrier spreads over the cell, unlike in HSE06. At the charge +2, r²SCAN+rVV10 has another shape or spin than HSE06, and rev-vdW-DF2 starts from that."]}}, {"transition": "(+1/0)", "caution": "Some of these results are doubtful; see the notes after them.", "from_the_vacuum_eV": {"HSE06": -4.97, "screened hybrid": -5.12, "r²SCAN+rVV10": -5.33, "rev-vdW-DF2": -5.43, "r²SCAN+rVV10 with spin–orbit coupling": -5.33}, "above_the_valence_band_eV": {"HSE06": 0.8, "screened hybrid": 0.91, "r²SCAN+rVV10": 0.25, "r²SCAN+rVV10 with spin–orbit coupling": 0.25}, "below_the_conduction_band_eV": {"HSE06": 0.29, "screened hybrid": 0.6, "r²SCAN+rVV10": 0.27, "r²SCAN+rVV10 with spin–orbit coupling": 0.27}, "notes_on_the_results": {"caution": ["A carrier spreads over the cell, so this is a shallow, band-like level whose depth is mostly set by the cell's size, above all in the screened hybrid. In r²SCAN+rVV10 it moves by +0.17 eV from Γ to the zone's boundary. At the charge 0 the same atoms were 2.0 eV lower as another defect, in HSE06, which isn't counted."]}}], "agreement_of_the_methods": "HSE06, r²SCAN+rVV10 and rev-vdW-DF2 agree on the sign of the formation energy from the elements, and span 0.20 eV, or 12% of the largest. HSE06, screened hybrid, r²SCAN+rVV10 and rev-vdW-DF2 agree on its charge at mid-gap. From the vacuum, the 4 functionals' (+2/+1) levels span 0.26 eV, or 24% of HSE06's gap. From the vacuum, the 4 functionals' (+1/0) levels span 0.46 eV, or 42% of HSE06's gap.", "states": [{"charge": 2, "method": "HSE06", "net_spin_μB": 2, "structure": "One Ti lies 0.64 Å outwards and 1.35 Å sideways from a site of S, with 5 S at 2.32, 2.45 (×2) and 2.50 (×2) Å and 5 Ti at 2.71, 3.05 (×2) and 3.27 (×2) Å. From it, that site's other neighbours are 1 Ti at 3.98 Å. Of the host's atoms, these have drawn apart: S–Ti from 2.66 to 3.26 Å (×2).", "largest_moments_μB": ["Ti 0.82", "Ti 0.56", "Ti 0.55", "Ti -0.39", "Ti 0.14"], "Bader_charges_e": ["Ti +1.36"], "one_electron_levels_in_the_gap_eV": {"HSE06": ["1.01: up, empty, 70% on Ti, 30% on S", "1.01: down, empty, 70% on Ti, 30% on S"], "r²SCAN+rVV10 with spin–orbit coupling": ["0.15 (×2): filled"]}, "charge_correction_eV": 2.76, "nearest_atoms": ["Ti 0.67 0.00 1.09", "S 2.91 0.00 0.47", "S 0.98 1.45 3.04", "S 0.99 -1.45 3.04", "S 0.92 2.10 -0.25", "S 0.92 -2.10 -0.25", "Ti -2.46 0.00 -1.37", "Ti 1.12 0.00 -1.59", "Ti -0.76 -2.67 1.42", "Ti -0.76 2.67 1.42", "S -2.36 -2.45 -0.39", "S -2.37 2.45 -0.39", "Ti 2.81 2.46 1.32", "Ti 2.81 -2.46 1.32", "S -2.38 -1.48 2.79", "S -2.39 1.49 2.79", "S -4.02 0.00 0.46", "S -0.73 -1.02 -2.83", "S -0.73 1.02 -2.83"], "next_states_found": [{"higher_by_eV": {"HSE06": 0.04}, "net_spin_μB": 0, "structure": "One Ti lies 1.08 Å from the sheet's middle plane, in line with a site of Ti on the sheet's far side along the normal, with 5 S at 2.29, 2.42 (×2) and 2.49 (×2) Å and 5 Ti at 2.70, 3.08 (×2) and 3.23 (×2) Å. A site of S is empty, and around it Ti–Ti is 3.58 Å, against 3.40 Å in the perfect sheet. Of the host's atoms, these have drawn apart: S–Ti from 2.66 to 3.27 Å (×2). Its moments are opposed (a broken-symmetry state), so this isn't a true gap between multiplets."}, {"higher_by_eV": {"HSE06": 0.22}, "net_spin_μB": 4, "structure": "One Ti lies 0.58 Å outwards and 1.30 Å sideways from a site of S, with 5 S at 2.35, 2.49 (×2) and 2.51 (×2) Å and 5 Ti at 2.66, 3.06, 3.10 and 3.31 (×2) Å. From it, that site's other neighbours are 1 Ti at 3.88 Å. Of the host's atoms, these have drawn apart: S–Ti from 2.66 to 3.23 Å and S–Ti from 2.66 to 3.26 Å."}]}, {"charge": 1, "method": "HSE06", "net_spin_μB": 1, "structure": "One Ti lies 0.60 Å outwards and 1.34 Å sideways from a site of S, with 5 S at 2.32, 2.44 (×2) and 2.51 (×2) Å and 5 Ti at 2.64, 3.06 (×2) and 3.26 (×2) Å. From it, that site's other neighbours are 1 Ti at 3.87 Å. Of the host's atoms, these have drawn apart: S–Ti from 2.66 to 3.22 Å (×2).", "largest_moments_μB": ["Ti 0.66", "Ti 0.66", "Ti -0.51", "Ti 0.33", "Ti -0.32"], "Bader_charges_e": ["Ti +1.33"], "one_electron_levels_in_the_gap_eV": {"HSE06": ["0.10: up, filled, 61% on Ti, 39% on S", "0.13: up, filled, 67% on Ti, 33% on S", "0.28: down, filled, 73% on Ti, 27% on S"], "r²SCAN+rVV10 with spin–orbit coupling": ["0.00: filled", "0.16: filled", "0.42: filled"]}, "charge_correction_eV": 0.67, "nearest_atoms": ["Ti 0.67 0.00 1.05", "S 2.91 0.00 0.48", "S 0.95 -1.44 3.01", "S 0.95 1.44 3.01", "Ti -2.37 0.00 -1.33", "S 0.93 -2.13 -0.25", "S 0.93 2.13 -0.25", "Ti 1.08 0.00 -1.55", "Ti -0.75 -2.68 1.45", "Ti -0.75 2.68 1.45", "S -2.36 -2.48 -0.37", "S -2.36 2.47 -0.37", "Ti 2.79 2.46 1.32", "Ti 2.79 -2.46 1.33", "S -2.40 1.49 2.80", "S -2.40 -1.49 2.80", "S -4.01 0.00 0.47", "S -0.72 1.02 -2.87", "S -0.72 -1.02 -2.87"], "next_states_found": [{"higher_by_eV": {"HSE06": 0.24}, "net_spin_μB": 3, "structure": "One Ti lies 0.63 Å outwards and 1.37 Å sideways from a site of S, with 5 S at 2.31, 2.44 (×2) and 2.50 (×2) Å and 5 Ti at 2.70, 3.06 (×2) and 3.26 (×2) Å. From it, that site's other neighbours are 1 Ti at 3.98 Å. Of the host's atoms, these have drawn apart: S–Ti from 2.66 to 3.25 Å (×2)."}, {"higher_by_eV": {"HSE06": 0.38}, "net_spin_μB": 5, "structure": "One Ti lies 0.58 Å outwards and 1.34 Å sideways from a site of S, with 5 S at 2.33, 2.45 and 2.50 (×3) Å and 5 Ti at 2.65, 3.04, 3.13 and 3.30 (×2) Å. From it, that site's other neighbours are 1 Ti at 3.91 Å. Of the host's atoms, these have drawn apart: S–Ti from 2.66 to 3.25 Å and S–Ti from 2.66 to 3.26 Å."}]}, {"charge": 0, "method": "HSE06", "net_spin_μB": 2, "structure": "One Ti lies 0.60 Å outwards and 1.35 Å sideways from a site of S, with 5 S at 2.31, 2.44 (×2) and 2.51 (×2) Å and 5 Ti at 2.64, 3.06 (×2) and 3.26 (×2) Å. From it, that site's other neighbours are 1 Ti at 3.87 Å. Of the host's atoms, these have drawn apart: S–Ti from 2.66 to 3.21 Å (×2).", "largest_moments_μB": ["Ti 0.67", "Ti 0.67", "Ti -0.49", "Ti 0.34", "Ti -0.32", "Ti 0.06", "Ti 0.05"], "Bader_charges_e": ["Ti +1.33"], "electrons_spread_over_the_cell": 1, "one_electron_levels_in_the_gap_eV": {"HSE06": ["0.13 (×2): up, filled, 64% on Ti, 36% on S", "0.29: down, filled, 73% on Ti, 27% on S"], "r²SCAN+rVV10 with spin–orbit coupling": ["0.19: filled", "0.26: filled", "0.35: filled"]}, "nearest_atoms": ["Ti 0.67 0.00 1.05", "S 2.91 0.00 0.47", "S 0.94 1.44 3.01", "S 0.95 -1.44 3.01", "Ti -2.38 0.00 -1.33", "S 0.93 2.13 -0.25", "S 0.93 -2.13 -0.25", "Ti 1.08 0.00 -1.55", "Ti -0.76 -2.68 1.45", "Ti -0.76 2.68 1.45", "S -2.36 -2.47 -0.37", "S -2.36 2.47 -0.37", "Ti 2.79 2.46 1.32", "Ti 2.79 -2.46 1.32", "S -2.40 -1.49 2.80", "S -2.41 1.49 2.81", "S -4.01 0.00 0.47", "S -0.72 -1.02 -2.86", "S -0.72 1.02 -2.87"], "next_states_found": [{"higher_by_eV": {"HSE06": 0.02}, "net_spin_μB": 0, "structure": "One Ti lies 0.60 Å outwards and 1.35 Å sideways from a site of S, with 5 S at 2.31, 2.44 (×2) and 2.51 (×2) Å and 5 Ti at 2.63, 3.07 (×2) and 3.26 (×2) Å. From it, that site's other neighbours are 1 Ti at 3.87 Å. Of the host's atoms, these have drawn apart: S–Ti from 2.66 to 3.22 Å (×2). Its moments are opposed (a broken-symmetry state), so this isn't a true gap between multiplets."}, {"higher_by_eV": {"HSE06": 0.07}, "net_spin_μB": 2, "structure": "One Ti lies 0.55 Å outwards and 1.31 Å sideways from a site of S, with 5 S at 2.31, 2.34, 2.50 (×2) and 2.53 Å and 6 Ti at 2.67, 3.05, 3.11, 3.25, 3.33 and 3.81 Å. Of the host's atoms, these have drawn together: S–S from 2.98 to 2.24 Å. Of the host's atoms, these have drawn apart: S–S from 2.03 to 2.63 Å, S–Ti from 2.66 to 3.18 Å and S–Ti from 2.66 to 3.21 Å. Its moments are opposed (a broken-symmetry state), so this isn't a true gap between multiplets."}]}], "lowest_neutral_shapes_of_the_search": [{"method": "r²SCAN+rVV10, roughly, in the small cell", "above_the_lowest_eV": 0.0, "net_spin_μB": 2, "structure": "One Ti lies 0.61 Å outwards and 1.35 Å sideways from a site of S, with 5 S at 2.32, 2.42 (×2) and 2.55 (×2) Å and 5 Ti at 2.68, 3.02 (×2) and 3.25 (×2) Å. From it, that site's other neighbours are 1 Ti at 3.89 Å. Of the host's atoms, these have drawn apart: S–Ti from 2.66 to 3.14 Å and S–Ti from 2.66 to 3.16 Å."}, {"method": "r²SCAN+rVV10, roughly, in the small cell", "above_the_lowest_eV": 0.07, "net_spin_μB": 2, "structure": "One Ti lies 0.58 Å outwards and 1.28 Å sideways from a site of S, with 5 S at 2.34 (×2), 2.47, 2.53 and 2.62 Å and 6 Ti at 2.70, 3.00, 3.13, 3.27, 3.37 and 3.80 Å. Of the host's atoms, these have drawn together: S–S from 2.97 to 2.18 Å. Of the host's atoms, these have drawn apart: S–S from 2.04 to 2.50 Å, S–S from 2.04 to 2.63 Å and S–Ti from 2.66 to 3.12 Å (×2)."}], "the_same_neutral_atoms_as_another_defect": {"lower_by_eV": {"HSE06": 2.04, "r²SCAN+rVV10": 2.08}, "method": "HSE06", "net_spin_μB": 2, "structure": "One S lies 1.15 Å outwards and 0.26 Å sideways from a site of S, with 1 S at 2.06 Å and 1 Ti at 2.32 Å. From it, that site's other neighbours are 2 Ti at 3.70 and 3.81 Å. One Ti lies 1.13 Å inwards and 0.68 Å sideways from a site of S, with 6 S at 2.33 (×2), 2.37, 2.40, 2.47 and 2.75 Å and 5 Ti at 2.80, 2.85, 3.14, 3.76 and 3.83 Å. A site of S is empty, and around it S–Ti is 2.26 and 2.33 Å, against 2.47 Å in the perfect sheet. Those two sites are 3.40 Å apart, in one plane of atoms."}, "run_times": ["r²SCAN+rVV10 single point in our DFT code (64 atoms): 19 s on 4 vCPUs (AMD EPYC).", "r²SCAN+rVV10 rough relaxations of the search, up to eight in turn, in our DFT code, 18 runs (64 atoms): 40 to 2,219 s each on 4 vCPUs (AMD EPYC, Intel Xeon).", "relaxations with a learned potential, and not DFT (64 atoms): 14 s on one shared H100.", "relaxations with the learned potential PET-MAD, and not DFT (64 atoms): 132 s on 16 vCPUs (Intel Xeon).", "r²SCAN+rVV10 single point in our DFT code, 5 runs (192 atoms): 58 to 201 s each on 16 vCPUs (AMD EPYC, Intel Xeon).", "r²SCAN+rVV10 relaxation in our DFT code, 13 runs (192 atoms): 137 to 2,095 s each on 16 vCPUs (AMD EPYC, Intel Xeon, Intel Xeon 6975P-C).", "HSE06 single point in our DFT code (192 atoms): 14 s on one H200.", "HSE06 relaxation in our DFT code, 14 runs (192 atoms): 321 to 3,605 s each on 16 vCPUs (AMD EPYC, AMD EPYC 9755, Intel Xeon).", "r²SCAN+rVV10 search for a lower electronic state in our DFT code, 4 runs (192 atoms): 515 to 1,625 s each on 16 vCPUs (Intel Xeon).", "HSE06 search for a lower electronic state in our DFT code, in which at least one calculation stopped for want of memory (192 atoms): 1,960 s on 16 vCPUs (AMD EPYC 9755).", "HSE06 search for a lower electronic state in our DFT code (192 atoms): 1,170 s on 60 vCPUs (Intel Xeon).", "HSE06 search for a lower electronic state in our DFT code, 4 runs (192 atoms): 52 to 61 s each on one H100.", "screened hybrid single point in our DFT code (192 atoms): 42 s on one H200.", "screened hybrid single point with a search for a lower electronic state in our DFT code, 3 runs (192 atoms): 150 to 167 s each on one H100.", "rev-vdW-DF2 single point in our DFT code (192 atoms): 39 s on 16 vCPUs (AMD EPYC).", "rev-vdW-DF2 relaxation with a search for a lower electronic state in our DFT code, 3 runs (192 atoms): 101 to 643 s each on 16 vCPUs (AMD EPYC, Intel Xeon).", "r²SCAN+rVV10 spin–orbit single point in our DFT code (192 atoms): 20 s on one H200.", "r²SCAN+rVV10 spin–orbit single point with a search for a lower electronic state in our DFT code, 3 runs (192 atoms): 28 to 66 s each on one H100."]}